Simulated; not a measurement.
{"formula": "Ni2Si(P2O7)2", "space_group": "C2/c", "property": "altermagnetism and spin splitting", "method": {"name": "r²SCAN+U (U = 2.4 eV on Ni)", "program": "dft", "known_error": "Its classing of a given order agreed with a second analysis for all 137 antiferromagnets in our tests, and r²SCAN overstated the largest splitting by 40% in the one metal that we set against photoemission (Yang et al., arXiv:2405.12575)."}, "notes": ["A mean splitting is over a k-mesh with points where symmetry allows no splitting, which in our tests made it typically 5% too low, and can hide most of a small one.", "The remaining notes are on the crystal's structure and ground state.", "In our tests on oxides of divalent Mn or Ni, the gap in r²SCAN with a U was mostly too narrow, by up to 1.8 eV.", "r²SCAN+U can choose the wrong magnetic order, or give one to a crystal that really has none."], "structure": {"cell": {"a": 16.93, "b": 4.91, "c": 12.22, "beta": 103.63}, "sites": [["Ni", "8f", 0.2476, 0.1498, 0.129], ["Si", "4e", 0, 0.8385, 0.25], ["P", "8f", 0.1267, 0.3683, 0.6365], ["P", "8f", 0.1365, 0.1663, 0.4158], ["O", "8f", 0.0456, 0.353, 0.6776], ["O", "8f", 0.0642, 0.0299, 0.3318], ["O", "8f", 0.0955, 0.2172, 0.5186], ["O", "8f", 0.1442, 0.3404, 0.1201], ["O", "8f", 0.1544, 0.4305, 0.3678], ["O", "8f", 0.1946, 0.1968, 0.7073], ["O", "8f", 0.2056, 0.0318, 0.9553]], "relaxed_in": "r²SCAN+U (U = 2.4 eV on Ni)", "starting_structure": "a measured one from the Crystallography Open Database"}, "values": {"is_altermagnet": true, "largest_spin_moment_within_a_sphere_μB": 1.73, "wave_type": "d", "mean_splitting_in_the_top_1_eV_of_filled_states_eV": 0.012, "mean_splitting_in_the_bottom_1_eV_of_empty_states_eV": 0.005, "largest_splitting_in_those_filled_states_eV": 0.059, "is_clearly_below_other_sorts_of_order": false, "best_other_order_less_best_altermagnet_meV_per_magnetic_atom": 0.0}, "ground_state": {"method": "r²SCAN+U", "program": "dft", "energy_above_hull_meV_per_atom": 0, "magnetic_order": "antiferromagnetic"}, "notes_on_the_results": {"notes": ["In the calculated order, spins are parallel out to 3.32 Å, and opposed in all of the Ni–Ni pairs at 3.83 Å and in none at 4.91 Å. The real crystal's pattern can be another.", "It is an altermagnet, of d-wave type. No translation or inversion takes one spin's atoms to the other's, but a twofold rotation does. So the two spins' bands are split, with a sign that changes across two surfaces through Γ. Of the orders that were searched, the best that isn't an altermagnet lies within 0.5 meV per Ni of it, which is too close to rank. That compares the best order of each sort on the structure and k-points of the search's rougher runs, and so leaves out what each gains by relaxing. Some planes of its magnetic atoms lie 8.1 Å apart, and with the spins reversed in every other period across those it would be no altermagnet. With no atom moved, that order lies within 0.5 meV per Ni of it, which is too close to rank. The energy that is given for the best other order counts that one too.", "The splittings leave out spin–orbit coupling, and are between each band and the same band of the other spin at its k-point. The largest splitting found in the top 1 eV of the filled states is 0.059 eV, between −0.99 and −0.93 eV from the valence top, at a point near k = (0.25, 0.1, 0.33). Bands are paired in order of energy, which understates a splitting where they cross. Here k is in the reciprocal axes of the conventional cell."]}, "run_times": {"this_property": ["r²SCAN+U single point, 2 runs (spin-polarised): 19 s (42 atoms, 24 k-points) and 23 s (84 atoms, 12 k-points) on 16 vCPUs (AMD EPYC)."]}}